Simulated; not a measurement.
{"formula": "ZrPd3Au4", "space_group": "Immm", "property": "band gap", "method": {"name": "HSE06, without phonons or spin–orbit coupling", "program": "dft", "known_error": "In our tests HSE06 closed several narrow gaps, of up to 0.3 eV, and an optical one of 0.75 eV. A zero can also be false where the real crystal has a lower symmetry."}, "values": {"band_gap_eV": 0.0, "band_gap_with_spin_orbit_eV": null}, "structure": {"cell": {"a": 3.934, "b": 4.098, "c": 16.698}, "sites": [["Zr", "2a", 0, 0, 0], ["Pd", "2c", 0.5, 0.5, 0], ["Pd", "4j", 0.5, 0, 0.1197], ["Au", "4i", 0, 0, 0.2547], ["Au", "4j", 0.5, 0, 0.3782]], "relaxed_in": "r²SCAN", "starting_structure": "a calculated one from the Open Quantum Materials Database"}, "ground_state": {"method": "r²SCAN", "program": "dft", "energy_above_hull_meV_per_atom": 0, "band_gap_eV": 0.0, "band_gap_with_spin_orbit_eV": 0.0, "magnetic_order": "none"}, "notes_on_the_results": {"notes": ["HSE06 with spin–orbit coupling wasn't run, since so plain a metal would have no gap with it either."]}, "run_times": {"this_property": ["HSE06 single point with band energies (8 atoms, 147 k-points, bands at 12 k-points): 25 s on 16 vCPUs (AMD EPYC)."]}}